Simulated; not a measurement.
{"formula": "Gd3Sc5O12", "space_group": "Ia-3d", "property": "refractive index and optical absorption", "method": {"name": "r²SCAN by independent particles, moved to HSE06's gap, without excitons, local fields, phonons or spin–orbit coupling", "program": "dft", "known_error": "We have no test on magnets, and in our tests on 54 other crystals with direct gaps over 1.2 eV, it missed the refractive index measured below the gap by 3% on average."}, "notes": ["In a magnet one shift for all transitions is crude, and those within an ion's own shell, which colour many such crystals, are missing. r²SCAN misplaces the f levels of Gd, so the transitions from or to them are unreliable.", "The remaining notes are on the crystal's structure and ground state.", "The gap in r²SCAN is typically 20 to 30% too narrow, by our tests.", "r²SCAN can choose the wrong magnetic order, or give one to a crystal that really has none."], "caution": "The crystal's structure or ground state is in some doubt; see the notes after the results.", "structure": {"cell": {"a": 12.865}, "sites": [["Gd", "24c", 0.125, 0, 0.25], ["Sc", "16a", 0, 0, 0], ["Sc", "24d", 0.375, 0, 0.25], ["O", "96h", 0.0248, 0.059, 0.6516]], "relaxed_in": "r²SCAN", "starting_structure": "a calculated one from the Alexandria database"}, "values": {"refractive_index_at_long_wavelengths": 1.97, "electronic_permittivity": 3.89, "refractive_index_at_589_nm": 2.01, "abbe_number": 42, "onset_of_direct_absorption_at_1_per_μm_eV": 5.98, "onset_above_band_gap_eV": 0.44, "onset_of_direct_absorption_at_10_per_μm_eV": 6.23, "direct_absorption_at_589_nm_per_μm": 0, "efficiency_of_an_ideal_solar_cell_0.5_μm_thick_by_direct_absorption_percent": 0.0}, "ground_state": {"method": "r²SCAN", "program": "dft", "energy_above_hull_meV_per_atom": 91, "magnetic_order": "antiferromagnetic", "kind_of_order_is_decided_in_this_method": false}, "notes_on_the_results": {"notes": ["Every transition is moved up by 1.17 eV, which makes the least direct gap 5.57 eV, as in HSE06. The band gap in HSE06 is 5.54 eV, and without phonons nothing is absorbed between the two.", "The transition across r²SCAN's least direct gap, at Γ, is forbidden or nearly so: its Kane energy 2|p|²/m is under 0.01 eV. The first transition at that point whose mean Kane energy is 1 eV or more lies 1.07 eV higher.", "Direct absorption that is under 1 per μm, but can still matter in a thick piece, begins at the least direct gap of 5.57 eV.", "The polarisations' onsets lie close together: their spread, from where one reaches 1 per μm to where all do, is 0.03 eV.", "Up to 13 eV, the mean ε₂, smoothed by 0.1 eV, has peaks of 6.6 at 8.1 eV and 6.5 at 10.1 eV.", "The onsets share the error of HSE06's gap. In our tests on crystals other than halides to which it gave 4 to 6 eV, HSE06 missed 14 measured band gaps by 0.4 eV on average, nearly always too narrow, and 28 edges of absorption by as much, either way.", "The remaining notes are on the crystal's structure and ground state.", "The magnetic order is undecided, since the lowest states are too close to rank with confidence.", "The gap depends on the order: in r²SCAN and on the same k-points, another state, with a net moment of 7.0 μB per formula unit, has a gap that is 0.07 eV narrower."]}, "run_times": {"this_property": ["HSE06 single point with band energies (80 atoms, 2×2×2 k-mesh, bands at 1 k-point, spin-polarised): 4.0 min on 32 vCPUs (AMD EPYC).", "r²SCAN single point with independent-particle optics (80 atoms, 32 k-points, 836 bands, k·p interpolation between the k-points, spin-polarised): 7.9 min on 16 vCPUs (AMD EPYC).", "r²SCAN single point with independent-particle optics (80 atoms, 32 k-points, 1 k-point for the optics, 378 empty bands, spin-polarised): 10 min on 16 vCPUs (AMD EPYC).", "Together these used 7.0 vCPU-hours."]}}